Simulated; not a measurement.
{"formula": "InAlN2", "space_group": "I-42d", "property": "point defect", "of": {"defect": "N on In's site"}, "method": {"name": "DD-RSH-CAM supercell at one k-point, with the atoms held where r²SCAN left them after a search in PBEsol, and corrected for its size", "program": "VASP 6.6.1, with our DFT code for the band gap and the permittivities, and pydefect 0.10.1 for the correction", "known_error": "This sort of defect wasn't checked systematically, but donors' levels deeper than 0.1 eV were 0.4 eV from measured ones on average, and anion vacancies' 0.2 eV."}, "notes": ["Charges from +2 to −2 were calculated, in a supercell of 80 atoms whose images lie 10.3 Å apart. There, at one mean-value k-point, away from Γ, VASP relaxed 17 defect structures with PBEsol, and then, with r²SCAN, the best at each charge that the defect held. A relaxation stops, often at its first step in the second functional, once it is predicted to gain under 4 meV more in the first or 8 meV in the second, and that gain is counted. One that runs out of steps may have up to 50 meV left. The size correction (after Kumagai and Oba) uses a static permittivity of 10.1 to 10.4 by axis.", "VASP then ran DD-RSH-CAM on four of the defect's structures and on the perfect cell, with the atoms held. Those are the states that were stable in r²SCAN or might become so, and the hybrid hasn't tested any other charge. The valence-band top is the perfect cell's highest level, moved by r²SCAN's step from its k-point to the true top, and the gap of 2.9 eV is DD-RSH-CAM's by our DFT code. DD-RSH-CAM's share of exact exchange falls from 100% at short range to 18% at long range, which is the inverse of the crystal's electronic permittivity, and is half way between at 0.3 Å.", "Only the nearest neighbours are listed, so longer bonds may be left out.", "The remaining notes are on the crystal's structure and ground state.", "The gap in r²SCAN is typically 20 to 30% too narrow, by our tests."], "caution": "Some of these results are doubtful; see the notes after them.", "values": {"host_band_gap_eV": 2.9, "stable_charges": null, "transition_levels": [{"charges": "+2/+1", "above_valence_band_eV": 0.61, "below_conduction_band_eV": 2.29}, {"charges": "+1/0", "above_valence_band_eV": 1.75, "below_conduction_band_eV": 1.16}, {"charges": "0/-1", "above_valence_band_eV": 2.49, "below_conduction_band_eV": 0.42}]}, "structure": {"cell": {"a": 4.707, "c": 9.184}, "sites": [["In", "4a", 0, 0, 0], ["Al", "4b", 0, 0, 0.5], ["N", "8d", 0.2985, 0.25, 0.125]], "relaxed_in": "r²SCAN", "starting_structure": "a calculated one from the Alexandria database"}, "ground_state": {"method": "r²SCAN", "program": "our DFT code", "energy_above_hull_meV_per_atom": 35, "magnetic_order": "none"}, "notes_on_the_results": {"notes": ["The study in r²SCAN has these doubts. A separate search, for the crystal's doping limits, found this defect lower, with a formation energy at the valence-band top of 4.31 eV at a charge of +3. So which charges are stable isn't settled, nor is any level or energy that this undercuts. The hybrid ran only on its structures, so a level beside a charge of +3 isn't settled here either.", "As the Fermi level rises through the gap, the defect's charge seems to go from +2 to +1, then 0, then −1. (+2/+1) lies 0.61 eV above the valence-band top and 2.29 eV below the conduction-band bottom. (+1/0) lies 1.75 eV above the valence-band top and 1.16 eV below the conduction-band bottom. (0/−1) lies 2.49 eV above the valence-band top and 0.42 eV below the conduction-band bottom.", "Counting from the valence-band top, the study from r²SCAN's energies, in HSE06's gap of 2.5 eV, has (+2/+1) at 0.79 eV; (+1/0) at 1.54 eV; (0/−1) at 2.24 eV. That puts (+2/+1) 1.74 eV, (+1/0) 0.99 eV and (0/−1) 0.30 eV below HSE06's conduction-band bottom.", "At a charge of +2, it has 2 N at 1.28 to 1.31 Å, where In had 4 N at 2.16 Å (of which 2 N are now 2.59 to 2.74 Å away), and lies 0.6 Å off the site. At a charge of +1, with one unpaired electron and 73% of the atoms' spin on two N, it has 2 N at 1.36 to 1.39 Å, where In had 4 N at 2.16 Å (of which 2 N are now 2.61 to 2.66 Å away), and lies 0.5 Å off the site. At a charge of 0, it has 2 N at 1.36 Å, where In had 4 N at 2.16 Å (of which 2 N are now 2.77 to 3.33 Å away), and lies 1.1 Å off the site. At a charge of −1, with one unpaired electron and 74% of the atoms' spin on one N, it has 2 N at 1.45 Å, where In had 4 N at 2.16 Å (of which 2 N are now 2.79 to 3.27 Å away), and lies 1.1 Å off the site.", "At a charge of +2, DD-RSH-CAM leaves a force of 2.4 eV/Å, net of any in the perfect cell, on an atom, so that state might gain up to some tenths of an eV by relaxing.", "The remaining notes are on the crystal's structure and ground state.", "Another structure of this formula, one from the Materials Project in space group Pna2_1, lies 22 meV per atom below the crystal."]}, "run_times": {"this_property": ["Our DFT code, r²SCAN DFPT permittivity and Born charges with their ground state (8 atoms, 128 k-points, further k-points of its own for the field's response): 26 s on 4 vCPUs (AMD EPYC).", "Our DFT code, RPA@r²SCAN dielectric matrix at one q-point with its ground state (8 atoms, 9 k-points, 913 empty bands, 150 eV screening cutoff): 19 s on 16 vCPUs (AMD EPYC).", "Our DFT code, DD-RSH-CAM single point (8 atoms, 5×5×5 k-mesh): 19 s on 16 vCPUs (AMD EPYC).", "Our DFT code, r²SCAN single point (8 atoms, 5×5×5 k-mesh): 5 s on 4 vCPUs (AMD EPYC).", "Our DFT code, HSE06 single point (8 atoms, 5×5×5 k-mesh): 16 s on 16 vCPUs (AMD EPYC).", "Our DFT code, r²SCAN single point with band energies (8 atoms, 6×6×6 k-mesh, bands at 4 k-points): 7 s on 4 vCPUs (AMD EPYC).", "Our DFT code, r²SCAN DFPT Γ-point phonons, permittivity and Born charges with their ground state (8 atoms, 128 k-points, further k-points of its own for the field's response): 21 s on 16 vCPUs (AMD EPYC).", "pydefect, finite-size charge corrections, 19 runs: 2 to 3 s each on 4 vCPUs, summing to 39 s.", "Its runs, timed or not, include those on the perfect crystal, and the semilocal search for the defect's structures."]}}